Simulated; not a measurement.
{"material": "amorphous SiO₂/largely crystalline HfO₂ with an oxide layer of 50% Po and 50% Y, at 3.6×10¹⁴ cations/cm²", "family": "thinner and thicker dipole layers between amorphous silica and largely crystalline hafnia", "design": {"dopant": "Y", "codopant": "Po", "share": 50, "cations": 4}, "added_cations_1e14_per_cm2": {"Po": 1.81, "Y": 1.81}, "method": "Learned potentials made this structure. NEP89 quenched the two films, and PET-MAD relaxed them, and then, with every mass set to 25 u, melted the middle of the stack at 5000 K, held it at 3200 K for 4.5 ps, cooled it to 1400 K in 9 ps and then to 100 K, and relaxed it. r²SCAN at 500 eV (PAW, Γ point, dipole correction) then relaxed it for up to 12 steps, towards 0.12 eV/Å. Atoms tagged 0 stayed where the potentials put them, and those tagged 2 moved as one body. The undoped stacks' and crystalline oxides' values were calculated beforehand in the DFT code, with the same PAW files. A threshold shift is the vacuum step of a blank, which is the same stack with a layer of HfO₂, less this stack's. The blank's layer has as many cations as this one. What HSE06 adds to the blank is taken from a blank with eight. No cell was tested for whether bonds still join the silica to the hafnia.", "check_against_measurements": "At this dose the method failed its check. With La, Al and Y, mean shifts from the blank were 0.165 V off, where predicting no shift gives 0.166, though the three came out in the measured order. From the stack with no layer, which wasn't the check's zero, they were 0.05 V off. The measured values were interpolated or scaled from other doses, and the other elements and quantities are unchecked at this one. No measured shift was compared for Po. Measured with Y alone, in other stacks: −0.14 V for 0.1 nm of its oxide, and −0.22 V for 0.7 nm (Zheng et al., IEEE Transactions on Electron Devices, 2022).", "limits": "There is no silicon channel, gate metal or fixed charge, and the layer was put at the interface by hand. The potentials have no explicit long-range electrostatics. PET-MAD's energies favour large dipoles more than r²SCAN's do, so it probably exaggerates differences between layers. The slab's free faces can set its gap. The melt's height is fixed by an assumed volume for each oxide, which the added thickness mostly repeats.", "note": "This is one small glass. Its step scatters from glass to glass by 0.6 to 1.2 V, depending on the layer, so only the mean of many is a prediction. A state's shares are as the DFT code divides it among the atoms, and another division would give other shares.", "zero_of_the_shifts": "The blank only adds HfO₂ to HfO₂, which should shift nothing, yet its vacuum step lies 0.21 ± 0.05 V from that of the stack with no layer, for an unknown cause. So the zero of these shifts is unsure by about that much, and those from the blank were mostly more negative than the measured ones.", "threshold_shift_of_all_cells_V": {"mean": -0.517, "standard_error": 0.073, "cells": 127, "mean_from_the_stack_with_no_layer": -0.297}, "r2SCAN": {"vacuum_step_hafnia_less_silica_eV": -0.682, "slab_gap_eV": 3.624, "highest_filled_state_shares": {"Si": 0.0, "O": 0.96, "Hf": 0.04, "Po": 0.0, "Y": 0.0}, "lowest_empty_state_shares": {"Si": 0.03, "O": 0.5, "Hf": 0.03, "Po": 0.43, "Y": 0.0}, "threshold_shift_V": -1.061, "largest_force_left_eV_per_angstrom": 0.101, "dopants": {"Po": {"effective_coordination_number": 4.1, "oxygen_bond_angstrom": 2.097, "share_of_its_oxygens_on_Si": 0.71, "share_of_its_oxygens_on_Hf": 0.29}, "Y": {"effective_coordination_number": 5.67, "oxygen_bond_angstrom": 2.304, "share_of_its_oxygens_on_Si": 0.18, "share_of_its_oxygens_on_Hf": 0.91}}, "Si_O_Si_bridges": 40, "oxygens_on_one_Si": 16, "O_O_bonds": 0}, "structure_from_the_learned_potentials": {"cell_angstrom": [10.5, 10.5, 28.0], "elements": "Si O O O O O O Si O Si O O Si O Si Si O O O O O O O Si O Si Si Si O Si O O Si O Si O O O Si Si O O O O O O Si Si O O O O O O Si Si O O O O O Si Si O O O O Si O Si O Si O Hf Hf O Hf Hf Hf O O Hf Hf O O Hf Hf O Hf O O O O O O O Hf O Hf Hf O O O Hf O O O O O O Hf O O Hf O O O Hf O O O Hf O O O Hf O Hf O O O O O O O Hf Hf O Hf Hf O O O O O O O Po O Y O O Y Po O", "tags": "00010101010100010110011010101001110000010110100111100011001011001011111012222121222122121121212221111221221122111111122222211221112121211221211111111111111", "positions_angstrom": [[4.192, 7.309, 6.273], [10.113, 2.678, 6.949], [5.676, 0.878, 5.151], [3.58, 3.074, 10.341], [7.445, 2.252, 6.656], [6.537, 0.613, 10.299], [2.158, 2.069, 6.427], [6.827, 2.555, 12.626], [2.629, 6.923, 6.045], [6.158, 4.543, 14.696], [1.363, 6.406, 8.373], [3.549, 5.101, 12.112], [7.486, 5.762, 8.607], [6.693, 7.176, 8.494], [5.198, 10.013, 5.97], [8.092, 1.16, 10.342], [8.448, 8.192, 6.406], [5.511, 3.271, 11.999], [8.528, 7.762, 10.972], [10.499, 6.681, 6.006], [5.989, 3.708, 5.283], [8.845, 0.943, 14.412], [0.176, 8.484, 9.725], [3.377, 1.341, 7.223], [2.482, 1.747, 15.387], [1.363, 6.176, 6.746], [3.544, 0.546, 15.575], [5.959, 2.256, 6.033], [6.356, 1.078, 13.168], [1.162, 3.162, 7.109], [6.44, 9.789, 6.991], [10.368, 5.968, 10.442], [9.156, 9.011, 10.094], [9.074, 10.432, 10.916], [8.837, 1.728, 7.254], [5.156, 6.067, 5.913], [8.263, 9.516, 8.809], [6.666, 4.734, 7.653], [5.213, 7.354, 9.111], [8.903, 6.123, 11.131], [4.788, 8.552, 5.367], [4.761, 3.738, 14.622], [4.673, 6.233, 10.137], [4.737, 2.256, 7.133], [7.997, 2.353, 11.484], [1.644, 3.34, 8.664], [6.424, 5.077, 6.059], [1.416, 2.029, 12.482], [3.018, 9.955, 16.698], [1.345, 1.822, 10.874], [0.193, 2.755, 13.224], [8.926, 6.031, 7.924], [8.643, 1.626, 8.861], [3.774, 10.405, 6.639], [3.941, 3.543, 11.84], [0.909, 6.996, 9.793], [4.245, 7.67, 7.87], [7.83, 5.786, 5.558], [5.21, 8.757, 9.912], [1.404, 4.589, 6.422], [4.085, 7.712, 12.425], [5.884, 1.259, 17.409], [8.938, 6.659, 6.413], [8.978, 0.225, 6.641], [3.826, 9.902, 14.357], [2.813, 1.052, 8.72], [5.05, 0.258, 18.327], [2.342, 2.288, 9.675], [7.784, 5.38, 10.158], [3.645, 6.532, 11.38], [2.219, 7.092, 10.773], [8.029, 9.513, 7.199], [7.29, 3.487, 13.929], [9.486, 1.511, 22.423], [4.238, 9.344, 21.322], [0.74, 7.905, 22.846], [5.987, 1.509, 22.423], [3.524, 7.859, 15.912], [9.486, 6.76, 22.421], [7.318, 8.924, 14.553], [2.488, 8.228, 21.029], [7.736, 9.347, 21.325], [2.488, 6.757, 22.419], [2.391, 7.269, 17.44], [0.734, 5.465, 22.788], [0.737, 4.094, 21.32], [8.864, 6.54, 18.984], [7.732, 5.467, 22.795], [2.278, 5.528, 18.588], [0.919, 4.1, 19.25], [7.738, 2.659, 22.849], [1.266, 5.064, 14.253], [5.988, 2.98, 21.033], [9.352, 6.063, 15.425], [7.738, 7.909, 22.849], [4.236, 7.906, 22.848], [7.736, 4.097, 21.323], [9.07, 5.485, 12.586], [9.438, 10.198, 18.234], [6.119, 4.735, 18.262], [9.021, 8.116, 17.456], [2.487, 2.977, 21.028], [4.235, 2.656, 22.847], [7.124, 0.25, 14.901], [7.732, 0.218, 22.797], [9.475, 0.258, 20.838], [5.4, 8.308, 16.619], [9.72, 1.621, 18.299], [0.74, 2.656, 22.847], [2.483, 0.253, 20.837], [2.624, 10.265, 18.68], [3.69, 5.993, 15.439], [4.073, 8.811, 19.28], [9.91, 4.567, 14.192], [6.548, 4.85, 16.293], [6.368, 5.998, 14.088], [0.748, 9.55, 19.075], [0.738, 9.344, 21.321], [9.486, 8.232, 21.034], [5.982, 0.257, 20.837], [0.734, 0.215, 22.79], [4.237, 4.095, 21.32], [2.484, 5.503, 20.836], [7.937, 4.669, 19.117], [2.177, 1.585, 18.253], [5.987, 6.758, 22.422], [5.981, 5.506, 20.836], [5.902, 8.799, 18.505], [0.141, 6.266, 18.243], [3.842, 10.478, 11.702], [4.238, 0.215, 22.793], [10.426, 2.987, 15.848], [5.988, 8.23, 21.034], [4.188, 4.869, 18.946], [9.475, 5.507, 20.836], [0.153, 1.172, 14.995], [0.712, 2.782, 17.794], [9.487, 2.982, 21.034], [2.487, 1.508, 22.42], [2.865, 4.237, 15.107], [4.237, 5.464, 22.792], [6.836, 6.826, 18.26], [7.734, 9.377, 19.231], [5.101, 1.07, 15.888], [2.17, 4.272, 17.003], [10.455, 10.228, 16.394], [1.856, 8.2, 14.721], [5.718, 9.733, 11.609], [2.844, 2.799, 12.835], [7.276, 7.096, 15.711], [1.305, 0.562, 13.256], [7.288, 0.485, 16.979], [0.27, 7.515, 16.356], [2.492, 9.197, 12.877], [5.99, 2.753, 17.912]]}, "structure_after_r2SCAN": {"cell_angstrom": [10.5, 10.5, 28.0], "elements": "Si O O O O O O Si O Si O O Si O Si Si O O O O O O O Si O Si Si Si O Si O O Si O Si O O O Si Si O O O O O O Si Si O O O O O O Si Si O O O O O Si Si O O O O Si O Si O Si O Hf Hf O Hf Hf Hf O O Hf Hf O O Hf Hf O Hf O O O O O O O Hf O Hf Hf O O O Hf O O O O O O Hf O O Hf O O O Hf O O O Hf O O O Hf O Hf O O O O O O O Hf Hf O Hf Hf O O O O O O O Po O Y O O Y Po O", "tags": "00010101010100010110011010101001110000010110100111100011001011001011111012222121222122121121212221111221221122111111122222211221112121211221211111111111111", "positions_angstrom": [[4.192, 7.309, 6.273], [10.113, 2.678, 6.949], [5.676, 0.878, 5.151], [3.589, 3.124, 10.288], [7.445, 2.252, 6.656], [6.531, 0.635, 10.25], [2.158, 2.069, 6.427], [6.829, 2.622, 12.536], [2.629, 6.923, 6.045], [6.163, 4.636, 14.526], [1.363, 6.406, 8.373], [3.541, 5.128, 12.109], [7.486, 5.762, 8.607], [6.693, 7.176, 8.494], [5.198, 10.013, 5.97], [8.084, 1.167, 10.324], [8.448, 8.192, 6.406], [5.546, 3.353, 11.865], [8.509, 7.772, 10.958], [10.499, 6.681, 6.006], [5.989, 3.708, 5.283], [8.809, 1.043, 14.21], [0.164, 8.493, 9.717], [3.377, 1.341, 7.223], [2.429, 1.827, 15.231], [1.363, 6.176, 6.746], [3.508, 0.634, 15.379], [5.959, 2.256, 6.033], [6.297, 1.156, 13.049], [1.162, 3.162, 7.109], [6.44, 9.789, 6.991], [10.344, 5.979, 10.423], [9.145, 9.016, 10.093], [9.045, 10.432, 10.919], [8.837, 1.728, 7.254], [5.156, 6.067, 5.913], [8.263, 9.516, 8.809], [6.666, 4.734, 7.653], [5.213, 7.354, 9.111], [8.877, 6.135, 11.108], [4.788, 8.552, 5.367], [4.77, 3.827, 14.431], [4.648, 6.246, 10.135], [4.737, 2.256, 7.133], [8.013, 2.382, 11.427], [1.644, 3.34, 8.664], [6.424, 5.077, 6.059], [1.413, 2.08, 12.418], [2.977, 10.027, 16.476], [1.355, 1.822, 10.826], [0.199, 2.84, 13.111], [8.926, 6.031, 7.924], [8.643, 1.626, 8.861], [3.774, 10.405, 6.639], [3.965, 3.585, 11.785], [0.887, 7.004, 9.782], [4.245, 7.67, 7.87], [7.83, 5.786, 5.558], [5.234, 8.749, 9.91], [1.404, 4.589, 6.422], [4.013, 7.764, 12.402], [5.832, 1.359, 17.215], [8.938, 6.659, 6.413], [8.978, 0.225, 6.641], [3.798, 10.014, 14.151], [2.813, 1.052, 8.72], [4.998, 0.346, 18.118], [2.364, 2.298, 9.655], [7.766, 5.375, 10.15], [3.622, 6.561, 11.373], [2.19, 7.1, 10.764], [8.029, 9.513, 7.199], [7.29, 3.538, 13.836], [9.452, 1.588, 22.179], [4.205, 9.421, 21.078], [0.706, 7.982, 22.602], [5.954, 1.586, 22.179], [3.529, 7.961, 15.673], [9.452, 6.837, 22.178], [7.267, 9.028, 14.326], [2.454, 8.304, 20.785], [7.702, 9.424, 21.081], [2.454, 6.834, 22.175], [2.401, 7.376, 17.196], [0.7, 5.541, 22.544], [0.704, 4.17, 21.076], [8.859, 6.582, 18.756], [7.698, 5.544, 22.551], [2.253, 5.649, 18.371], [0.89, 4.198, 19.006], [7.705, 2.736, 22.605], [1.267, 5.178, 14.059], [5.954, 3.056, 20.79], [9.376, 6.19, 15.302], [7.705, 7.985, 22.606], [4.203, 7.982, 22.604], [7.702, 4.174, 21.079], [9.025, 5.504, 12.551], [9.405, 10.272, 18.055], [6.082, 4.841, 18.075], [8.964, 8.193, 17.277], [2.454, 3.054, 20.784], [4.202, 2.733, 22.604], [7.106, 0.339, 14.751], [7.699, 0.294, 22.554], [9.442, 0.335, 20.594], [5.392, 8.402, 16.393], [9.792, 1.673, 17.999], [0.706, 2.732, 22.603], [2.449, 0.33, 20.593], [2.613, 10.34, 18.463], [3.717, 6.098, 15.217], [4.045, 8.876, 19.038], [9.936, 4.638, 14.141], [6.533, 4.983, 16.109], [6.394, 6.07, 13.873], [0.724, 9.614, 18.83], [0.704, 9.42, 21.077], [9.452, 8.308, 20.79], [5.949, 0.333, 20.594], [0.7, 0.291, 22.546], [4.204, 4.171, 21.076], [2.45, 5.58, 20.592], [7.922, 4.731, 18.875], [2.232, 1.677, 18.051], [5.954, 6.834, 22.178], [5.948, 5.583, 20.592], [5.877, 8.869, 18.293], [0.163, 6.4, 18.056], [3.831, 10.52, 11.53], [4.204, 0.291, 22.549], [10.383, 3.094, 15.672], [5.955, 8.307, 20.79], [4.149, 4.964, 18.72], [9.441, 5.584, 20.593], [0.092, 1.235, 14.86], [0.785, 2.875, 17.573], [9.453, 3.058, 20.79], [2.454, 1.585, 22.176], [2.876, 4.365, 14.892], [4.203, 5.54, 22.548], [6.805, 6.911, 18.065], [7.685, 9.506, 19.0], [5.06, 1.159, 15.692], [2.163, 4.393, 16.775], [10.399, 10.199, 16.152], [1.845, 8.281, 14.48], [5.69, 9.809, 11.552], [2.86, 2.819, 12.759], [7.286, 7.191, 15.51], [1.26, 0.608, 13.167], [7.256, 0.611, 16.798], [0.268, 7.709, 16.189], [2.458, 9.274, 12.698], [5.928, 2.864, 17.68]]}, "run_times": ["melt and quench of 2 cells with the learned potential PET-MAD, 64 runs (155 atoms): 2,011 to 4,575 s each on 4 vCPUs (AMD EPYC, Intel Xeon).", "r²SCAN relaxation, 128 runs (155 atoms): 317 to 1,698 s each on 16 vCPUs (AMD EPYC, Intel Xeon).", "HSE06 single point, 4 runs (155 atoms): 602 to 861 s each on 16 vCPUs (AMD EPYC)."]}